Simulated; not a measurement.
{"formula": "Zn0.125Mg0.875V2O4", "space_group": "I4_1/a", "property": "random alloy", "of": {"alloy": "Zn1-xMgxV2O4", "x": 0.875}, "method": {"name": "r²SCAN+U (U = 1 eV on V) on a special quasirandom cell of 112 atoms, at 0 K and without the entropy of mixing; the gap is HSE06's without spin–orbit coupling, from that cell's highest filled level to its lowest empty one", "program": "The DFT code, and icet 4.0 for the arrangement", "known_error": "In our tests on seven magnetic oxides of Ti or V, HSE06's gap was 0.9 to 2.2 eV wider than the measured one."}, "notes": ["The gap is that of one small arrangement, whose outermost levels may lie on a few atoms, so it can differ in a larger cell.", "In our tests two codes' mixing energies differed by up to 1.3 meV per atom, which here would be 0.08 eV in the interaction parameter.", "r²SCAN+U can choose the wrong magnetic order for an end member, or give one to a crystal that really has none.", "The cell holds only 2 Zn atoms, so it is a rough stand-in for a random alloy.", "The distances are means over each shared site's 4 nearest atoms.", "The formation energy is relative to hcp Mg, hcp Zn, V's fitted energy and O₂'s fitted energy."], "values": {"band_gap_eV": 2.79, "mixing_energy_meV_per_atom": -0.2, "interaction_parameter_eV_per_shared_site": -0.015, "formation_energy_eV_per_atom": -2.655, "net_spin_moment_μB_per_atom": 0.0, "mean_sizes_of_spin_moments_in_atomic_spheres_μB": {"V": 1.5}, "density_g_per_cm3": 4.34, "volume_Å3_per_atom": 10.69, "volume_above_vegards_law_percent": 0.0, "mean_nearest_neighbour_distances_Å": {"Zn–O": 1.97, "Mg–O": 1.97}}, "structure": {"origin_choice": 2, "cell": {"a": 5.99, "c": 8.338}, "sites": [[{"Zn": 0.125, "Mg": 0.875}, "4a", 0, 0.25, 0.125], ["V", "8d", 0, 0, 0.5], ["O", "16f", 0.0082, 0.0191, 0.7397]], "relaxed_in": "r²SCAN+U", "starting_structure": "one between the relaxed ZnV2O4 and MgV2O4, both begun in the structure of ZnV2O4, which is a measured one from the Crystallography Open Database"}, "ground_state": {"method": "r²SCAN+U", "program": "dft", "energy_above_hull_meV_per_atom": 0}, "notes_on_the_results": {"notes": ["The cell's spins were started in the antiferromagnetic order that was found for MgV2O4, with its ions' orbitals filled as in the end members. No other start was tried, so a lower state may exist, and a real alloy's spins may be disordered. The mixing energy is taken from each end member's own lowest state, which for ZnV2O4 is antiferromagnetic.", "The structure is the supercell's average, in ZnV2O4's symmetry, and the atoms lie up to 0.01 Å from its sites. A learned potential took the relaxation's first steps, and DFT finished it."]}, "run_times": {"this_property": ["r²SCAN+U single point (14 atoms, 4×4×4 k-mesh, spin-polarised): 6 s on 4 vCPUs (AMD EPYC 9R45).", "r²SCAN+U search for the lowest filling of the orbitals, 6 runs (spin-polarised, light settings): from 15 s to 10 min (both of those: 28 atoms, 8 k-points) on 4 vCPUs (Intel Xeon), summing to 23 min.", "r²SCAN+U single point, 15 runs: from 5 s (14 atoms, 4×4×4 k-mesh, light settings) to 64 s (14 atoms, 4×4×4 k-mesh, spin-polarised) on 4 vCPUs, summing to 6.3 min.", "r²SCAN+U single point (28 atoms, 32 k-points, spin-polarised, light settings): 12 s on 16 vCPUs (AMD EPYC).", "r²SCAN+U relaxation, 3 runs (14 atoms, 5×5×5 k-mesh, spin-polarised): from 17 s (3 steps) to 49 s (10 steps) on 4 vCPUs (Intel Xeon), summing to 1.8 min.", "r²SCAN+U relaxation, 2 runs (spin-polarised, 2 steps): 4 s (14 atoms, 288 k-points) and 4 s (28 atoms, 150 k-points) on one H100 GPU.", "r²SCAN+U relaxation (28 atoms, 36 k-points, spin-polarised, 9 steps): 30 s on 16 vCPUs (Intel Xeon).", "r²SCAN+U single point with band energies, 3 runs (28 atoms, 150 k-points, spin-polarised): from 41 s (bands at 10 k-points) to 87 s (bands at 54 k-points) on 4 vCPUs (AMD EPYC 9R45), summing to 2.9 min.", "The learned potential PET-OMat, first guess at the structure, which DFT may not use (28 atoms): 9 s on 4 vCPUs (AMD EPYC).", "r²SCAN+U single point, 11 runs (28 atoms): from 18 s (36 k-points, light settings) to 90 s (36 k-points, spin-polarised) on 4 vCPUs (Intel Xeon), summing to 9.8 min.", "r²SCAN+U single point, 18 runs (spin-polarised): from 6 s (28 atoms, 36 k-points, light settings) to 27 min (112 atoms, 60 k-points) on 16 vCPUs, summing to 34 min.", "r²SCAN+U relaxation, 6 runs (spin-polarised): from 27 s (28 atoms, 36 k-points, 6 steps) to 9.5 min (112 atoms, 12 k-points, 7 steps) on 16 vCPUs (Intel Xeon), summing to 12 min.", "r²SCAN+U single point with band energies, 5 runs (spin-polarised): from 31 s (28 atoms, 150 k-points, bands at 25 k-points) to 39 min (112 atoms, 60 k-points, bands at 49 k-points) on 16 vCPUs (Intel Xeon), summing to 82 min.", "The learned potential PET-OMat, relaxations of the shaken end members, with the choice of their supercell (112 atoms): 62 s on 4 vCPUs (AMD EPYC).", "icet and the learned potential PET-OMat, search for a special quasirandom structure, and its relaxation to start DFT from (112 atoms): 38 s on 4 vCPUs (AMD EPYC).", "HSE06 single point with band energies (112 atoms, 4 k-points, bands at 2 k-points, spin-polarised): 8.7 min on 32 vCPUs (Intel Xeon).", "Together these used 42 vCPU-hours and 8 s of an H100.", "Its runs, timed or not, include those on its pure end members."]}}